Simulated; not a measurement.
{"formula": "TiPtSn", "space_group": "F-43m", "property": "relaxed structure and ground state", "method": {"name": "BLYP", "program": "dft", "in_general": "The crystal is relaxed with density functional theory in a plane-wave PAW code, using BLYP, a GGA functional, with spin. DFT starts from a learned potential's guess (PET-MAD or PET-OMat) where that lies near the starting structure, and from the starting structure too where the guess goes far. A few collinear magnetic orders are tried wherever a moment survives, and the relaxation keeps the starting symmetry unless such an order lowers it. All this is at 0 K, for perfectly ordered crystals, without zero-point energy, spin–orbit coupling, a Hubbard U or long-range dispersion forces."}, "values": {"volume_Å3_per_atom": 21.06, "density_g_per_cm3": 9.5, "formation_energy_eV_per_atom": -0.807, "band_gap_eV": 0.74, "least_direct_gap_eV": 1.33, "magnetic_order": "none"}, "structure": {"cell": {"a": 6.323}, "sites": [["Ti", "4a", 0, 0, 0], ["Pt", "4c", 0.25, 0.25, 0.25], ["Sn", "4b", 0.5, 0.5, 0.5]], "relaxed_in": "BLYP", "starting_structure": "a measured one from the Crystallography Open Database", "before_relaxation": {"space_group": "F-43m", "cell": {"a": 6.16}, "sites": [["Ti", "4a", 0, 0, 0], ["Pt", "4c", 0.25, 0.25, 0.25], ["Sn", "4b", 0.5, 0.5, 0.5]]}}, "measured": ["Measured at an unlisted temperature: a = 6.160 Å (Palstra et al., Journal of Magnetism and Magnetic Materials 67, 331, 1987; COD 1522660). The relaxed volume is 8.2% larger."], "notes_on_the_results": {"notes": ["Relaxed TiPtSn: space group F-43m, 3 atoms in the primitive cell, 21.06 Å³ per atom, 9.50 g/cm³", "Neighbours: Ti has 4 Pt at 2.74 Å and 6 Sn at 3.16 Å. Pt has 4 Sn at 2.74 Å and 4 Ti at 2.74 Å. Sn has 4 Pt at 2.74 Å and 6 Ti at 3.16 Å.", "Formation energy: −0.807 eV per atom, from hcp Ti (space group P6_3/mmc), fcc Pt (space group Fm-3m) and grey Sn (space group Fd-3m).", "Magnetism: no moments survive from a start with parallel spins.", "Band gap (BLYP): 0.74 eV, indirect, from Γ to X. The least direct gap is 1.33 eV, at a point near k = (0.26, 0.26, 0.03). Here k is in the reciprocal axes of the conventional cell."]}, "run_times": {"this_calculation": ["BLYP single point, 3 runs (3 atoms): from 5 s (6×6×6 k-mesh, spin-polarised) to 5 s (9×9×9 k-mesh) on 4 vCPUs (Intel Xeon), summing to 15 s.", "BLYP relaxation (3 atoms, 7×7×7 k-mesh, 5 steps): 6 s on 4 vCPUs (Intel Xeon).", "BLYP single point with band energies, 3 runs (3 atoms, 7×7×7 k-mesh): from 4 s (bands at 12 k-points) to 7 s (bands at 73 k-points) on 4 vCPUs (Intel Xeon), summing to 17 s.", "Together these used 2.5 vCPU-minutes."]}}